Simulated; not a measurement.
{"material": "amorphous Ge₂₃In₁₀Te₆₇", "family": "selector and phase-change alloys", "design": {"base": "Te", "second": "Ge", "second_percent": 23, "third": "In", "third_percent": 10, "fourth": null, "fourth_percent": 0}, "nominal_atomic_percent": {"Ge": 23.0, "In": 10.0, "Te": 67.0}, "method": "One cell of this glass, which learned potentials quenched from the melt and DFT then relaxed. One cell's values scatter about the glass's. The melts were cooled under a load, which was chosen to bring six trial glasses near their measured densities. So fast a quench leaves more disorder than a real glass has, and the composition may really crystallise or unmix. The cells were relaxed in r²SCAN+rVV10 at one k-point, without spin, first by VASP and then more tightly by our DFT code, which moved this cell's atoms by up to 0.74 Å. The density, the neighbours, the spectrum and HSE06's levels are our DFT code's, of the cells as it left them. The moduli, the formation energy and any dielectric constant are VASP's, of the cells as VASP had left them. A cell counts as relaxed if no force is over 0.15 eV/Å. A learned potential proposes how the ions follow a strain or a field, and directions in which it slides are pinned. That can leave one cell's modulus a fifth too high. The moduli are Voigt's averages, an upper bound. Neighbours are counted within 0.4 Å of the sum of their covalent radii but not across four-membered rings, and their means are over the atoms. The mean bond length averages each kind of bond's median. The formation energy is from the elements' crystals and molecules, whose runs had their own cutoff and k-meshes, with no correction. The electrons' responses are plain r²SCAN's. The spectrum is our DFT code's, of independent electrons on a 2×2×2 mesh, with the empty bands raised by HSE06's shift. Tauc's line is fitted where α is 100,000 to 400,000 per cm. The index is at 1550 nm, from that spectrum alone. The index leaves out the defects' absorption, below the Tauc gap or under 0.25 eV in r²SCAN. A nearly gapless cell's index can be a fifth from the others'. In plain r²SCAN this cell's gap is 0.49 eV at Γ, but 0.19 eV on the spectrum's mesh, so a gap at Γ overstates its band gap.", "check_against_measurements": {"summary": "Against measurements on chalcogenide films and glasses, this method's mean error, and its root-mean-square error in a change, were: density 3% low and 4% (32 cases, and 1 with no value); Young's modulus 14% low and 20% (32 cases); index 7% high and 11% (18 cases); dielectric constant κ 4% high and 24% (8 cases, and 2 with no value); Tauc gap 22% low and 29% (27 cases). Over amorphous materials of all sorts, they were 1% high and 2% for 50 bond lengths, and 1% high and 13% for 53 coordination numbers. Between like materials the Tauc gap did no better than predicting no change. There were too few cases to judge dielectric constant κ. No formation energy or thermal conductivity was compared. The check didn't have our DFT code's relaxation, spectra and levels, so the errors with those are untested.", "properties": {"density": {"bar": "met", "least_change_taken_as_resolved": "10%"}, "Young's modulus": {"bar": "missed, with an error in a change of 20%, against a bar of 13% and 44% for predicting no change", "least_change_taken_as_resolved": "22%"}, "refractive index": {"bar": "missed, with an error in a change of 11%, against a bar of 3.5% and 22% for predicting no change", "least_change_taken_as_resolved": "13%"}, "mean bond length": {"bar": "missed, with an error in a change of 2.7% among films, against a bar of 2% and 22% for predicting no change", "least_change_taken_as_resolved": "4%"}, "mean coordination number": {"bar": "missed, with an error in a change of 13% (15% among films), against a bar of 10% and 69% for predicting no change", "least_change_taken_as_resolved": "17%"}}, "failed": {"Tauc gap, between like materials": "an error in a change of 29%, against a bar of 9% and 24% for predicting no change"}}, "atoms_in_the_cell": {"Ge": 23, "In": 10, "Te": 67}, "density_g_per_cm3": 5.595, "youngs_modulus_gpa": null, "mean_coordination": 2.78, "mean_bond_length_angstrom": 2.729, "formation_energy_ev_per_atom": -0.033, "refractive_index": 4.329, "tauc_gap_ev": 0.626, "bulk_modulus_gpa": null, "shear_modulus_gpa": null, "hse06_gap_between_levels_at_gamma_ev": 0.769, "failures": ["It gave no response to a field. As VASP had left it, its gap in r²SCAN is under 0.25 eV, which is too narrow for a finite field."], "structure_from_the_learned_potential": {"cubic_cell_side_angstrom": 14.921, "positions_angstrom": {"Ge": [[11.457, 10.126, 7.658], [13.961, 8.818, 0.052], [2.658, 3.481, 2.001], [11.767, 6.03, 13.699], [13.546, 2.236, 7.017], [1.675, 12.287, 7.763], [3.156, 3.066, 6.33], [1.128, 0.619, 4.309], [14.107, 4.595, 7.584], [6.525, 3.153, 3.463], [7.108, 11.568, 0.578], [5.698, 5.035, 13.132], [6.579, 4.598, 10.809], [2.44, 11.104, 4.223], [1.355, 11.252, 1.935], [13.78, 9.872, 4.763], [8.284, 13.926, 3.257], [10.712, 14.653, 14.542], [13.025, 7.615, 3.776], [2.783, 4.89, 9.814], [12.717, 13.623, 7.601], [1.2, 12.943, 12.488], [0.194, 0.589, 10.096]], "In": [[4.353, 11.517, 9.758], [1.748, 7.399, 2.327], [0.005, 0.25, 1.638], [4.736, 12.255, 5.386], [10.918, 6.077, 7.721], [9.063, 3.413, 14.176], [7.16, 5.733, 6.8], [9.75, 2.875, 4.936], [8.203, 12.679, 7.997], [2.519, 2.455, 12.942]], "Te": [[14.199, 6.194, 1.935], [8.343, 0.754, 0.042], [0.869, 3.792, 11.118], [10.869, 12.251, 9.107], [3.892, 13.72, 7.948], [7.278, 8.514, 2.867], [11.45, 13.684, 5.127], [10.14, 6.3, 11.625], [11.369, 0.295, 12.089], [3.901, 5.71, 1.608], [13.687, 11.045, 2.241], [13.879, 9.285, 7.77], [3.489, 11.119, 12.39], [10.575, 7.194, 3.014], [4.477, 1.558, 1.972], [13.891, 10.887, 13.029], [10.679, 9.084, 12.188], [7.613, 12.136, 5.248], [0.492, 12.537, 5.413], [7.427, 1.121, 4.977], [0.782, 2.797, 0.307], [5.632, 9.444, 0.245], [12.585, 4.976, 9.716], [7.571, 5.815, 14.699], [5.414, 13.455, 12.298], [3.803, 0.391, 4.535], [1.567, 8.645, 4.855], [9.756, 8.432, 8.632], [4.669, 8.82, 3.801], [12.113, 1.065, 8.823], [5.152, 2.603, 13.909], [0.849, 9.495, 11.55], [11.736, 3.775, 14.868], [6.923, 6.757, 9.441], [6.902, 10.513, 9.298], [7.606, 0.328, 11.405], [8.104, 8.21, 5.602], [10.982, 8.207, 0.111], [5.858, 13.231, 2.085], [0.01, 12.749, 9.762], [14.106, 0.429, 12.659], [1.779, 5.391, 7.405], [3.495, 6.437, 13.379], [11.044, 10.798, 5.158], [2.624, 9.863, 8.115], [8.792, 4.566, 2.944], [9.152, 3.857, 7.507], [12.679, 5.586, 5.553], [1.936, 13.431, 0.58], [1.994, 9.332, 0.302], [0.848, 0.922, 7.005], [5.469, 9.251, 6.611], [7.269, 0.308, 8.646], [7.734, 9.076, 13.172], [5.095, 4.793, 5.119], [1.331, 3.427, 4.25], [8.888, 3.352, 11.272], [7.789, 11.919, 12.869], [12.35, 1.732, 4.726], [14.245, 6.63, 13.113], [3.39, 7.26, 10.676], [13.933, 7.727, 10.315], [2.743, 0.127, 11.41], [10.885, 12.029, 14.517], [4.774, 3.144, 9.556], [9.412, 11.068, 1.762], [12.136, 0.602, 1.599]]}}, "structure_relaxed_by_dft": {"cubic_cell_side_angstrom": 14.999, "positions_angstrom": {"Ge": [[11.473, 10.201, 7.71], [13.962, 9.034, 0.027], [2.703, 3.512, 2.023], [11.865, 6.039, 13.684], [13.829, 2.373, 7.067], [1.499, 12.225, 7.891], [3.445, 3.097, 6.258], [1.166, 0.825, 4.339], [14.491, 4.664, 8.035], [6.754, 3.421, 3.084], [7.165, 11.519, 0.611], [5.742, 4.977, 13.217], [6.556, 4.549, 10.886], [2.384, 11.134, 4.282], [1.289, 11.321, 2.01], [13.907, 9.996, 4.876], [8.234, 13.966, 3.171], [10.838, 14.742, 14.757], [13.08, 7.611, 4.043], [2.949, 4.856, 9.873], [12.777, 13.656, 7.434], [0.876, 13.18, 12.515], [14.83, 0.557, 9.872]], "In": [[4.431, 11.261, 9.669], [1.487, 7.417, 2.257], [0.022, 0.249, 1.741], [4.725, 11.668, 5.694], [11.199, 6.132, 7.856], [9.211, 3.318, 14.183], [7.217, 5.688, 6.862], [10.062, 2.912, 4.925], [8.21, 12.912, 7.907], [2.512, 2.427, 13.054]], "Te": [[13.972, 6.229, 1.986], [8.441, 0.722, 0.06], [0.985, 3.879, 11.224], [10.885, 12.412, 9.039], [3.858, 13.481, 7.884], [7.459, 8.423, 3.027], [11.374, 13.766, 5.099], [10.294, 6.033, 11.555], [11.456, 0.151, 12.237], [3.766, 5.819, 1.678], [13.724, 11.244, 2.349], [13.89, 9.338, 7.79], [3.486, 11.318, 12.326], [10.421, 7.253, 4.024], [4.536, 1.596, 2.042], [13.745, 10.939, 13.005], [10.588, 9.333, 12.694], [7.483, 12.258, 5.239], [0.375, 12.526, 5.46], [7.642, 1.337, 4.654], [0.793, 2.787, 0.365], [5.849, 9.248, 0.414], [12.475, 4.869, 10.088], [7.692, 5.638, 14.767], [4.944, 13.67, 12.484], [3.821, 0.457, 4.535], [1.576, 8.634, 4.794], [9.927, 8.431, 8.775], [4.772, 9.123, 3.058], [12.289, 1.04, 8.77], [5.147, 2.555, 13.973], [0.66, 9.784, 11.338], [11.925, 3.699, 14.735], [7.023, 6.668, 9.511], [7.148, 10.9, 9.527], [7.71, 0.465, 11.138], [7.712, 8.402, 5.883], [10.954, 8.076, 0.132], [5.829, 13.247, 1.977], [14.742, 12.827, 9.894], [14.178, 0.594, 12.565], [2.04, 5.414, 7.474], [3.571, 6.451, 13.446], [11.073, 10.881, 5.184], [2.392, 9.782, 8.307], [9.524, 4.824, 2.958], [9.367, 3.967, 7.434], [13.129, 5.56, 5.91], [1.922, 13.502, 0.685], [1.844, 9.401, 0.29], [1.0, 0.888, 7.039], [5.044, 8.934, 6.547], [7.449, 0.548, 8.367], [7.796, 9.252, 12.71], [5.276, 4.864, 4.994], [1.468, 3.563, 4.334], [8.834, 3.115, 11.275], [7.552, 11.992, 13.016], [12.64, 1.737, 4.79], [14.36, 6.796, 13.241], [3.468, 7.228, 10.774], [14.017, 7.736, 10.407], [2.669, 0.138, 11.427], [10.909, 12.18, 14.615], [4.866, 3.049, 9.574], [9.524, 11.138, 1.764], [12.237, 0.709, 1.698]]}}, "structure_as_vasp_had_left_it": {"cubic_cell_side_angstrom": 14.989, "positions_angstrom": {"Ge": [[11.534, 10.186, 7.753], [13.848, 9.003, 0.035], [2.653, 3.501, 2.016], [11.759, 5.983, 13.606], [13.752, 2.246, 7.069], [1.598, 12.257, 7.859], [3.351, 3.066, 6.269], [1.126, 0.795, 4.299], [14.323, 4.57, 7.845], [6.719, 3.412, 3.098], [7.083, 11.663, 0.593], [5.687, 5.018, 13.203], [6.544, 4.624, 10.862], [2.503, 11.056, 4.273], [1.374, 11.264, 2.012], [13.905, 10.057, 4.853], [8.327, 14.061, 3.215], [10.819, 14.668, 14.65], [13.049, 7.655, 3.918], [2.885, 4.877, 9.904], [12.83, 13.621, 7.509], [1.18, 13.0, 12.524], [0.086, 0.566, 10.033]], "In": [[4.387, 11.433, 9.848], [1.395, 7.347, 2.291], [0.021, 0.11, 1.609], [4.781, 12.021, 5.66], [11.116, 6.121, 7.838], [9.109, 3.349, 14.212], [7.207, 5.763, 6.756], [10.007, 2.964, 4.952], [8.26, 12.79, 8.015], [2.502, 2.341, 13.016]], "Te": [[13.905, 6.123, 1.948], [8.433, 0.689, 0.06], [0.949, 3.867, 11.259], [10.926, 12.361, 9.139], [3.877, 13.637, 7.996], [7.167, 8.653, 2.727], [11.485, 13.833, 5.112], [10.108, 6.116, 11.494], [11.475, 0.225, 12.182], [3.708, 5.807, 1.626], [13.788, 11.364, 2.35], [13.954, 9.346, 7.826], [3.569, 11.244, 12.528], [10.421, 7.322, 3.754], [4.52, 1.615, 2.014], [13.805, 10.938, 13.045], [10.559, 9.135, 12.329], [7.629, 12.311, 5.277], [0.449, 12.52, 5.442], [7.605, 1.355, 4.72], [0.775, 2.725, 0.339], [5.514, 9.596, 0.355], [12.614, 4.88, 9.895], [7.573, 5.672, 14.838], [5.44, 13.555, 12.251], [3.811, 0.498, 4.55], [1.583, 8.564, 4.858], [9.884, 8.448, 8.732], [4.543, 8.775, 3.667], [12.27, 0.995, 8.798], [5.138, 2.574, 13.959], [0.782, 9.604, 11.587], [11.837, 3.677, 14.72], [6.912, 6.736, 9.42], [6.936, 10.549, 9.192], [7.765, 0.325, 11.383], [7.907, 8.372, 5.609], [10.892, 8.125, 14.929], [5.86, 13.353, 2.112], [14.903, 12.799, 9.852], [14.211, 0.474, 12.651], [1.871, 5.401, 7.523], [3.504, 6.471, 13.439], [11.16, 10.902, 5.225], [2.522, 9.857, 8.292], [9.421, 4.817, 2.928], [9.271, 3.961, 7.475], [12.98, 5.599, 5.802], [2.064, 13.421, 0.647], [1.78, 9.319, 0.318], [0.972, 0.86, 7.013], [5.305, 9.178, 6.492], [7.416, 0.389, 8.623], [7.754, 9.211, 13.097], [5.206, 4.824, 4.985], [1.398, 3.559, 4.324], [8.899, 3.347, 11.308], [7.802, 12.007, 12.931], [12.588, 1.757, 4.756], [14.255, 6.765, 13.228], [3.45, 7.274, 10.758], [14.041, 7.763, 10.409], [2.713, 0.1, 11.354], [10.899, 12.071, 14.624], [4.834, 3.077, 9.614], [9.388, 11.098, 1.775], [12.222, 0.619, 1.611]]}}, "notes_on_the_results": {"why_null": "Values of youngs_modulus_gpa, bulk_modulus_gpa and shear_modulus_gpa that aren't known to be sound are left out."}, "run_times": ["melt and quench on a learned NEP in LAMMPS, and an anneal on PET-MAD-S 1.6, 6 runs (100 atoms): 621 to 701 s each on 4 vCPUs (Intel Xeon).", "r²SCAN+rVV10 relaxation in our DFT code, 6 runs (100 atoms): 69 to 222 s each on 8 vCPUs (AMD EPYC, Intel Xeon).", "r²SCAN optical spectrum and HSE06 levels in our DFT code, 6 runs (100 atoms): 134 to 276 s each on 16 vCPUs (AMD EPYC, Intel Xeon)."]}